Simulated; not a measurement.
{"formula": "Ba2MgAg", "space_group": "R3m", "property": "magnetic ground state among collinear orders", "method": {"name": "r²SCAN+rVV10", "program": "dft", "known_error": "On metals with no moment on V to Ni or in an f shell in our tests, it told rightly whether a magnet has a net moment or is an antiferromagnet in 4 of 7, gave moments to 7 of 18 that have no magnetic order, and made weak magnets' moments several times too large. Its competing phases and elements may have used any of our builds. Put on one zero, their energies agreed within 0.13 meV per atom in nine of ten, but about one magnetic run in fifty ended in another state."}, "notes": ["The moments are spins alone, and a site's is that within a sphere whose radius is about 0.4 of its atom's shortest bond.", "A label such as Ba1 counts that element's sites, in the structure's order."], "caution": "Some of these results are doubtful; see the notes after them.", "values": {"magnetic_order": "antiferromagnetic", "kind_of_order_is_decided_in_this_method": true, "net_moment_μB_per_formula_unit": 0.0, "site_moments_μB": {"Ba1": [0.02, -0.02], "Ba2": [0.01, -0.01], "Mg": [0.02, -0.02]}, "list_of_orders": [{"order": "the ground state's order (spins opposed in none of the Ba1–Mg pairs at 3.62 Å and all of the Ba1–Ba2 pairs at 4.76 Å)", "energy_meV_per_magnetic_atom": -5.8}, {"order": "parallel spins", "energy_meV_per_magnetic_atom": 0}, {"order": "spins opposed in 1/3 of the Ba1–Mg pairs at 3.62 Å", "energy_meV_per_magnetic_atom": 1.0}]}, "structure": {"cell": {"a": 4.858, "c": 25.244}, "sites": [["Ba", "3a", 0, 0, 0], ["Ba", "3a", 0, 0, 0.1827], ["Mg", "3a", 0, 0, 0.4236], ["Ag", "3a", 0, 0, 0.7594]], "relaxed_in": "r²SCAN+rVV10", "starting_structure": "a calculated one from the Alexandria database"}, "ground_state": {"method": "r²SCAN+rVV10", "program": "dft", "energy_above_hull_meV_per_atom": 55}, "notes_on_the_results": {"notes": ["By their coarse meshes of k-points, the list's energies can be several meV off.", "Another structure of this formula, one built by analogy with a form of Ba₂MgIn, in space group Cmcm, lies 17 meV per atom below the crystal.", "Spins are parallel out to 4.61 Å, and opposed in all of the Ba1–Ba2 pairs at 4.72 Å and in none of the Ba1–Ba1 pairs at 4.86 Å. Each spin is spread over several atoms or lies between them. The spin density's absolute value adds up to 1.05 μB per formula unit, and the moments within atomic spheres, without their signs, to 0.05. The state that counts as parallel spins has a net moment of 0.25 μB per formula unit, though part of that state's own spin density is opposed, so that its absolute value adds up to 1.05. DFT often gives a metal weak moments that the real one lacks, so this one's may not be real.", "This is the lowest state found from 11 collinear starts. The list's distances and energies, per Ba or Mg atom, are from rougher runs with fewer k-points, on the structure relaxed from parallel spins. With the two compared states relaxed and with the full k-points, this state lies 9.2 meV per Ba or Mg atom below parallel spins. Most of the moment lies outside the spheres of the atoms that count as magnetic, so these energies aren't couplings between those atoms' spins. The list leaves out the starts that lost their opposed spins, or that were compared only on other k-points."]}}